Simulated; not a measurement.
{"formula": "La3Cu4In7", "space_group": "C2/m", "property": "plasma frequency and Fermi velocity", "method": {"name": "r²SCAN", "program": "The DFT code and BoltzTraP2 26.3.1", "known_error": "In our tests on 28 metals, its plasma frequencies missed the measured ones by 13% in the median and were mostly too high, most of all in the magnets Fe and FeSn, at 1.7 and 2.6 times the measured."}, "notes": ["BoltzTraP2 interpolated the bands from 1412 irreducible k-points. The sums over the Fermi surface are at 300 K, without spin–orbit coupling. The plasma frequency is Drude's, unscreened. All electrons are taken to have one mean free path λ, which isn't calculated. Correlations that make electrons heavier are left out."], "values": {"plasma_frequency_eV": 3.21, "rms_fermi_velocity_1e5_m_per_s": 4.51, "resistivity_times_mean_free_path_1e-16_ohm_m2": 23.0, "lowest_plasma_frequency_eV": 2.49, "highest_plasma_frequency_eV": 3.7, "resistivity_times_mean_free_path_along_best_axis_1e-16_ohm_m2": 16.7, "resistivity_times_mean_free_path_along_worst_axis_1e-16_ohm_m2": 38.2}, "structure": {"cell": {"a": 17.003, "b": 4.524, "c": 10.189, "beta": 125.91}, "sites": [["La", "2a", 0, 0, 0], ["La", "4i", 0.3122, 0, 0.3013], ["Cu", "4i", 0.1304, 0, 0.8527], ["Cu", "4i", 0.3411, 0, 0.7231], ["In", "2c", 0, 0, 0.5], ["In", "4i", 0.1644, 0, 0.4258], ["In", "4i", 0.327, 0, 0.9677], ["In", "4i", 0.4939, 0, 0.7158]], "relaxed_in": "r²SCAN", "starting_structure": "a calculated one from the Alexandria database"}, "ground_state": {"method": "r²SCAN", "program": "dft", "energy_above_hull_meV_per_atom": 31, "magnetic_order": "none"}, "notes_on_the_results": {"notes": ["The plasma frequency is 3.70 eV along b, 3.33 at 4° from c and 2.49 at 4° from the normal to the bc plane, with a root mean square of 3.21. On their own k-mesh, these sums have 0.44 states per eV and atom at the Fermi level.", "The resistivity times λ is 16.7 × 10⁻¹⁶ Ω m² along b, 22.7 at 3° from c and 38.2 at 3° from the normal to the bc plane, with a harmonic mean of 23.0."]}, "run_times": {"this_property": ["r²SCAN single point with band energies, 8 runs (14 atoms, 135 k-points): from 11 s (bands at 72 k-points) to 71 s (bands at 706 k-points) on 16 vCPUs, summing to 5.7 min.", "BoltzTraP2, band interpolation and Boltzmann transport, 4 runs (14 atoms, 8 bands): from 3 s (72 irreducible k-points) to 10 s (1,412 irreducible k-points) on 4 vCPUs (Intel Xeon), summing to 20 s.", "Together these used 92 vCPU-minutes."]}}